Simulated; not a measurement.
{"formula": "Ba2SnBiAs", "space_group": "P2_1/m", "property": "lattice thermal conductivity", "of": {"temperature_K": 600}, "method": {"name": "the phonons' Boltzmann equation with three-phonon, four-phonon and isotope scattering but none by electrons, and wave-like tunnelling between branches, on forces from r²SCAN+rVV10", "program": "The DFT code, phono3py 4.13 and FourPhonon 1.3, with our own scripts for the force constants", "known_error": "In our tests near 300 K, some in PBEsol, crystals that were too anharmonic for this method or had imaginary modes came out at 0.3 to 4 times the measured value."}, "notes": ["The crystal is taken as perfectly ordered, and any mixing of its elements on one kind of site, as in a solid solution, would usually lower the conductivity, and greatly if their masses differ widely.", "An element's sites are numbered in the order in which the structure lists them.", "The supercells' electrons are smeared by 0.2 eV, which weakens any anomaly that comes from the Fermi surface.", "Wavevectors q are in the reciprocal axes of the conventional cell.", "The vibrations are calculated without spin–orbit coupling, which can shift them with such heavy atoms."], "caution": "Some of these results are doubtful; see the notes after them.", "structure": {"cell": {"a": 7.951, "b": 4.71, "c": 11.058, "beta": 108.49}, "sites": [["Ba", "2e", 0.2306, 0.25, 0.3913], ["Ba", "2e", 0.2279, 0.25, 0.9854], ["Sn", "2e", 0.4975, 0.25, 0.7979], ["Bi", "2e", 0.7038, 0.25, 0.3453], ["As", "2e", 0.8333, 0.25, 0.8153]], "relaxed_in": "r²SCAN+rVV10", "starting_structure": "a calculated one from the Alexandria database"}, "values": {"conductivity_W_per_m_K": null}, "ground_state": {"method": "r²SCAN+rVV10", "program": "dft", "energy_above_hull_meV_per_atom": 51, "magnetic_order": "none"}, "notes_on_the_results": {"notes": ["The conductivity isn't settled, since in displacements as large as thermal motion's at 600 K the cubic forces are 30.6% of the harmonic ones, and we trust force constants of the lattice at rest only up to 30%. The fitted force constants give no imaginary phonon.", "Its phonons' widths are on average 12.8% of their frequencies, where we trust this perturbation theory only up to 8%. Without four-phonon scattering, whose calculated rates are unsure once they are so high, the mean width would be 6.0%. The solution itself came to 0.31 W/(m K), as a mean over directions. That and the figures below may be far off, and count as no values. In our tests, crystals that were too anharmonic mostly came out at 0.4 to 0.9 times their measured conductivities, but CuI at 4 times. The force constants were fitted to the forces in 142 randomly displaced supercells, without the long-range forces of Born charges, which need a gap.", "By direction, the solution came to 0.26 W/(m K) along a, 0.41 along b and 0.24 along c, and its principal values are 0.23, 0.28 and 0.41. The lowest lies 21° from c.", "In r²SCAN+rVV10 the crystal has no gap, or one of under 0.1 eV. Heat that electrons carry, which is most of a good metal's, is left out, and so is their scattering of phonons. In our test, InAs, InSb and black phosphorus, whose calculated gaps are under 0.1 eV, came within 13% of their measured conductivities. Cu, TiC and θ-TaN came within 15% of the lattice's part in published calculations that have that scattering, but W was 4 times as high. Al was about 2 to 3.5 times as high as published even without it. TiN, HfN, TaC and NbC, which were checked for their high values, were 4 to 9 times as high as published lattice parts.", "The heat capacity is 1.05 MJ/(m³ K). In displacements as large as classical thermal motion's, the cubic forces are 31% of the harmonic ones. The strongest bonds set that figure, which says little of a loosely held atom. Over all the modes, most of which carry little heat, the phonons' widths are on average 12.8% of their frequencies, and would be 6.0% without four-phonon scattering. Four-phonon collisions make 27% of the scattering of those that carry the heat.", "Half of the heat is carried by phonons below 19 cm⁻¹, and nine tenths below 83, in a spectrum that reaches 220 and whose widest gap runs from 150 to 210. Half is carried by free paths of over 3.1 nm, in modes that hold 1.5% of the heat capacity. Half is carried by phonons that are faster than 1.2 km/s, and half by those that live longer than 2.3 ps. These medians follow whichever modes still carry the heat, so more scattering can raise them.", "By frequency, in steps of 20 cm⁻¹ from zero, the shares of the heat are 51, 14, 12, 12, 5 and 3%, with 3% above 120. By branch, counted from the lowest at each wavevector, the first 6 carry 25, 23, 13, 2, 1 and 2%, and the other 24 together 34%.", "These are the 8 modes with the largest shares of the heat on this mesh of 945 wavevectors, each with its number of equivalent wavevectors, its frequency, speed and lifetime, and their joint share: branch 2 at q = (0, 0, 1/7), ×2, 4 cm⁻¹, 1.8 km/s, 42 ps, 2.9%; branch 1 at q = (0, 1/15, 1/7), ×4, 6 cm⁻¹, 1.7 km/s, 25 ps, 2.8%; branch 2 at q = (0, 1/15, 0), ×2, 6 cm⁻¹, 1.5 km/s, 52 ps, 2.6%; branch 3 at q = (0, 1/15, 0), ×2, 14 cm⁻¹, 2.8 km/s, 13 ps, 2.4%; branch 1 at q = (1/9, 0, 0), ×2, 6 cm⁻¹, 1.3 km/s, 48 ps, 1.7%; branch 3 at q = (1/9, 1/15, 0), ×4, 18 cm⁻¹, 2.6 km/s, 6.0 ps, 1.6%; branch 1 at q = (0, 0, 1/7), ×2, 3 cm⁻¹, 1.3 km/s, 42 ps, 1.4%; branch 1 at q = (1/9, 0, −1/7), ×2, 2 cm⁻¹, 1.5 km/s, 28 ps, 1.4%. The modes nearest Γ also stand for the longer waves that the mesh misses, so their shares, and those of the lowest frequencies, depend on the mesh. The four-phonon rates are sampled at random, so the lifetime and share of a mode that is scattered mostly that way can be far off.", "It would be 41% higher without four-phonon scattering, the same with one isotope of each element, and 2% lower by relaxation times, which treat every collision as resisting the flow. Tunnelling between modes gives 39% of it, or 0.12 W/(m K), which is left out of the shares of the heat above. Our own correction for the longest sound waves, which phono3py's mesh samples poorly, gives 7% of the conductivity. In grains of 100 nm, whose walls scatter every phonon, it is 0.29 W/(m K), or 94% as much. That includes 0.12 W/(m K) of tunnelling, which was calculated again with the walls' scattering added to the modes' widths. Of the heat in those grains, tunnelling aside, half is carried below 23 cm⁻¹ and nine tenths below 88, and the lowest three branches carry 57%. With tunnelling, the conductivity within such a grain is 0.24 W/(m K) along a, 0.38 along b and 0.22 along c. Tunnelling isn't calculated again for the mean values without four-phonon scattering and with one isotope of each element, but is held at 0.12 W/(m K).", "By the fitted force constants, the lowest optical mode at Γ is 32 cm⁻¹, moving the atoms mostly along a, with 79% of its kinetic energy on Ba (76% on Ba1) and 17% on Bi; and the lowest mode of the waves that double the cell, at q = (0, 0, 1/2), is 7 cm⁻¹, moving the atoms mostly along b, with 37% of its kinetic energy on Ba (20% on Ba1 and 17% on Ba2), 32% on Bi, 19% on Sn and 11% on As. Under 40 cm⁻¹ the fit can be off by tens of cm⁻¹, and can hide a weak instability. A mode can be low because its atoms are heavy, so these shares needn't show which atom is held most loosely.", "At 600 K its phonons are strongly damped. Heat then also shifts their frequencies, which is left out, and can change the value by a third or more.", "In its harmonic spectrum, by frozen waves, a mode at Γ or on the zone's boundary is too soft, beside the calculation's noise, to be sure of its frequency or that it's real.", "The remaining notes are on the crystal's structure and ground state.", "The ground state's bands, in r²SCAN+rVV10, touch or overlap only slightly, and that functional can close a real gap."]}, "run_times": {"this_property": ["Drawing of randomly displaced supercells: 1 s on 4 vCPUs (Intel Xeon).", "r²SCAN+rVV10 single point, 146 runs: from 11 s (40 atoms, 2×2×2 k-mesh) to 2.2 min (40 atoms, 18 k-points) on 16 vCPUs, summing to 83 min.", "phono3py and FourPhonon, phonon Boltzmann transport with three-phonon scattering and randomly sampled four-phonon processes, after a fit of force constants to given forces (10 atoms, 945 three-phonon q-points): 5.4 min on 16 vCPUs (AMD EPYC).", "Together these used 24 vCPU-hours."]}}